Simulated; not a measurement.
{"formula": "RbLiRhF6", "space_group": "P312", "property": "effective masses", "method": {"name": "r²SCAN without spin–orbit coupling or phonons, as the bare bands' conductivity masses, averaged over each edge's carriers at 300 K", "program": "The DFT code and BoltzTraP2 26.3.1"}, "notes": ["A carrier's mass is the harmonic mean over directions.", "The distance to the next band is the least at one k-point, among the states within 0.1 eV of the edge.", "A density-of-states mass is that of one band with both spins which would hold as many carriers.", "The moments are held in their order, which a real crystal may have lost at 300 K. Another order, even of nearly the same energy, can halve or double a heavy mass.", "Values are capped at 50 mₑ. A heavier mass is only rough, and the interpolation's noise can make it far too light.", "The remaining notes are on the crystal's structure and ground state.", "r²SCAN can choose the wrong magnetic order, or give one to a crystal that really has none."], "caution": "Some of these results are doubtful; see the notes after them.", "structure": {"cell": {"a": 5.212, "c": 6.213}, "sites": [["Rb", "1a", 0, 0, 0], ["Li", "1d", "1/3", "2/3", 0.5], ["Rh", "1f", "2/3", "1/3", 0.5], ["F", "6l", 0.3716, 0.0195, 0.6734]], "relaxed_in": "r²SCAN", "starting_structure": "a calculated one from the Alexandria database"}, "values": {"electron_mass_mₑ": 18, "electron_masses_by_direction_mₑ": {"in the ab plane": 14, "along c": "over 50"}, "electron_density_of_states_mass_mₑ": 7.0, "effective_density_of_conduction_states_at_300_K_per_cm3": 4.6e+20, "conduction_bottom_at": "Γ", "distance_to_the_next_conduction_band_of_its_spin_eV": 2.57, "distance_to_the_conduction_bottom_of_the_other_spin_eV": 2.38, "hole_mass_mₑ": 22, "hole_masses_by_direction_mₑ": {"in the ab plane": 17, "along c": 45}, "hole_density_of_states_mass_mₑ": 14, "effective_density_of_valence_states_at_300_K_per_cm3": 1.3e+21, "valence_top_at": "M", "distance_to_the_next_valence_band_of_its_spin_eV": 0.01, "distance_to_the_valence_top_of_the_other_spin_eV": 0.35}, "ground_state": {"method": "r²SCAN", "program": "dft", "energy_above_hull_meV_per_atom": 33, "magnetic_order": "ferromagnetic", "kind_of_order_is_decided_in_this_method": false}, "notes_on_the_results": {"notes": ["Electrons, whose edge lies at Γ: 13.5 mₑ in the ab plane and 55 along c, with a harmonic mean of 18.0. Their density-of-states mass, that of one band with both spins which would hold as many carriers as all their valleys do, is 6.97 mₑ. At the edge's own wavevector, the next band of its spin lies 2.82 eV higher. Among the states within 0.1 eV of the edge, that vertical distance falls to about 2.57 eV. The other spin's edge lies about 2.38 eV higher.", "HSE06 puts the conduction bottom at M, so the electrons' masses may differ from these.", "The gap of these bands, 0.38 eV, is well under HSE06's, 2.27, so their edges may be other states than the real ones, or have other shapes.", "The remaining notes are on the crystal's structure and ground state.", "The magnetic order is undecided, since the lowest states are too close to rank with confidence.", "Without a U, the gap in r²SCAN of a compound with moments on an open d shell can be several times too narrow.", "The ground state leaves out spin–orbit coupling, which is strong on Rh, and can change or remove the moments, and with them the order and any gap."], "on_the_method": {"known_error": "We have no test on magnets or on bands as narrow as its electrons' and holes', whose masses depend strongly on the functional, and whose real carriers often hop as small polarons."}}, "run_times": {"this_property": ["r²SCAN single point with band energies, 3 runs (9 atoms, 294 k-points, spin-polarised): from 17 s (bands at 55 k-points) to 30 s (bands at 320 k-points) on 16 vCPUs (Intel Xeon), summing to 67 s.", "r²SCAN single point with band energies (9 atoms, 294 k-points, bands at 40 k-points, spin-polarised): 15 s on 4 vCPUs (AMD EPYC).", "BoltzTraP2, band interpolation and Boltzmann transport (9 atoms, 5 bands, 55 irreducible k-points): 5 s on 4 vCPUs (Intel Xeon).", "Together these used 19 vCPU-minutes."]}}